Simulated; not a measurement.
{"formula": "Na2CuAuBr6", "space_group": "P1", "property": "Mössbauer parameters", "of": {"nucleus": "197Au"}, "method": {"name": "r²SCAN+rVV10", "program": "dft", "known_error": "Those of linear gold(I) were 11 to 38% too small, and those of square-planar gold(III) up to 1.9 mm/s off, most of all where the measured one is near zero."}, "notes": ["Spin–orbit coupling is left out, which can move the gradients at and beside Au. In our tests it moved some heavy elements' by next to nothing, and Bi's in Bi₂Se₃ by over half.", "Where the asymmetry is near 1, the signs and Vzz's axis say little.", "The remaining notes are on the crystal's structure and ground state.", "r²SCAN binds monovalent Cu in halides too weakly against divalent Cu and the metal, by 0.3 to 0.5 eV for each Cu atom in our tests against measurement. So it makes the real CuCl, CuBr and CuI unstable, and halides with less Cu too stable.", "r²SCAN+rVV10 puts Cu's and Ag's filled d levels too high, so such a compound's gap is typically 1 to 2 eV too narrow, and can close."], "caution": "The crystal's structure or ground state is in some doubt; see the notes after the results.", "values": {"sites": {"Au": {"isomer_shift_mm_per_s": null, "quadrupole_splitting_mm_per_s": -0.32, "Vzz_1e21_V_per_m2": -2.71, "asymmetry": 0.81, "Vzz_axis": "at 37° to its shortest bond (to Br)"}}}, "structure": {"cell": {"a": 6.834, "b": 7.065, "c": 7.255, "alpha": 67.85, "beta": 62.39, "gamma": 64.6}, "sites": [["Na", "1a", 0, 0, 0], ["Na", "1a", 0.4653, 0.5086, 0.4966], ["Cu", "1a", 0.2973, 0.3195, 0.0788], ["Au", "1a", 0.7957, 0.8156, 0.5823], ["Br", "1a", 0.072, 0.4097, 0.8767], ["Br", "1a", 0.1465, 0.9369, 0.3594], ["Br", "1a", 0.4517, 0.6846, 0.8127], ["Br", "1a", 0.5246, 0.2149, 0.2808], ["Br", "1a", 0.6614, 0.0611, 0.8216], ["Br", "1a", 0.9178, 0.589, 0.3255]], "relaxed_in": "r²SCAN+rVV10", "starting_structure": "a calculated one from the Alexandria database"}, "ground_state": {"method": "r²SCAN+rVV10", "program": "dft", "energy_above_hull_meV_per_atom": 51, "magnetic_order": "none"}, "notes_on_the_results": {"notes": ["The parameters are for atoms at rest. Velocities are for the γ ray of 77.3 keV. The splitting has the sign of eQVzz, for the ground level's tabulated quadrupole moment Q of +547 mb (Stone, IAEA, INDC(NDS)-0833, 2021).", "At Au the isomer shift comes out as −0.79 mm/s.", "By Löwdin's projections in the DFT code, Au's d orbitals hold 9.46 electrons, and dxy + dx²−y² − (dxz + dyz)/2 − dz² is −0.02, with z along the axis of Vzz. These counts move charge from anions to cations, so they compare only between sites with like neighbours, and to about 0.03 electron. A positive imbalance makes Vzz more positive, but uneven p orbitals, which aren't counted, often outweigh it.", "The isomer shift is against a source in Pt, from the density at the nucleus by a straight line that is fitted to the measured shifts of 12 sites. It misses those by nearly a fifth of their range, so the shift isn't given as a value.", "The remaining notes are on the crystal's structure and ground state.", "The crystal's relaxation moved far from the starting structure."]}, "run_times": {"this_property": ["r²SCAN+rVV10 single point with electric field gradients (10 atoms, 150 k-points): 63 s on 4 vCPUs (Intel Xeon).", "r²SCAN+rVV10 single point (10 atoms, 150 k-points): 23 s on 16 vCPUs (AMD EPYC).", "Together these used 10 vCPU-minutes."]}}